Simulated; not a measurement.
{"formula": "Ti2CrCoRh2Al2", "space_group": "P-4m2", "property": "magnetocrystalline anisotropy and orbital moments", "method": {"name": "r²SCAN with spin–orbit coupling, in the projected form, by second variation, summed by tetrahedra", "program": "dft", "known_error": "On 20 ferromagnetic metals in our tests, given their measured structures and orders, it had the measured easy direction for 16 and the anisotropy constant within a factor of two for 10, but another order can reverse its sign. r²SCAN has no unique form for spins that can tilt. On 60 random magnets with small cells, in the DFT code but with smearing, older PAW data and coarser k-meshes, the spin–orbit part in its multicollinear form, which we trust less, differed from the projected form's by a median of 21%, and had the other sign for 6. In the projected form, second variation came within 10% of self-consistent runs for 56 of the 58 of those that had both."}, "notes": ["In the calculated order, spins are parallel out to 4.25 Å, and opposed in all of the Co–Cr pairs at 4.27 Å and in none of the Co–Co pairs at 6.02 Å. The real crystal's pattern can be another.", "The anisotropy is for 0 K, and includes the dipolar energy. We haven't tested the orbital moments against measurements.", "An element's sites are numbered as they come in the structure.", "The remaining notes are on the crystal's structure and ground state.", "r²SCAN puts the magnetic metals Cr, Fe and Co too low in energy beside many of their compounds, so one that has been made can seem unstable, most of all where that element is among its competing phases.", "r²SCAN can give a metal moments that are too large, or that the real one lacks, and can choose the wrong order."], "structure": {"cell": {"a": 4.255, "c": 6.069}, "sites": [["Ti", "2g", 0, 0.5, 0.2559], ["Cr", "1a", 0, 0, 0], ["Co", "1c", 0.5, 0.5, 0.5], ["Rh", "1b", 0.5, 0.5, 0], ["Rh", "1d", 0, 0, 0.5], ["Al", "2g", 0, 0.5, 0.7402]], "relaxed_in": "r²SCAN", "starting_structure": "a calculated one from the Open Quantum Materials Database"}, "values": {"anisotropy_constant_MJ_per_m3": -0.32, "anisotropy_energy_meV_per_magnetic_atom": -0.11, "easy_plane_at_right_angles_to": "c", "direction_is_clear_of_the_k_point_error": true, "spin_magnetisation_T": 0.11, "orbital_moments_μB": {"spins along c": {"Cr": 0.005, "Co": 0.041}, "spins along a": {"Cr": 0.003, "Co": 0.041}}}, "ground_state": {"method": "r²SCAN", "program": "dft", "energy_above_hull_meV_per_atom": 10, "magnetic_order": "ferrimagnetic"}, "notes_on_the_results": {"notes": ["Spin–orbit coupling is added to the collinear state by second variation. In r²SCAN the spin moments within atomic spheres are Ti −0.10, Cr 2.60, Co −1.52, Rh2 −0.11 μB. The magnetic atoms are taken to be those of Cr and Co.", "The spins lie in the plane at right angles to c. Along c they cost 0.109 meV per magnetic atom more, so K = −0.317 MJ/m³, to within about 0.011 from the k-points and how they are summed.", "In meV per magnetic atom, the energy along a less that along c is made of −0.089 from spin–orbit coupling in second variation with smearing, −0.005 from removing the smearing and −0.015 from the dipolar fields between the atoms (without a sample's shape). Half the change in each element's spin–orbit energy is Ti +0.003, Cr +0.029, Co −0.003, Rh −0.118, Al +0.001. That splits what two elements cause together equally between them, and would add up to the first part if second order were exact.", "Orbital moments are means over a site's atoms, projected on orthogonalised (Löwdin) atomic orbitals, in second variation, and positive where parallel to the atom's spin.", "The anisotropy field 2|K|/M would be 7.5 T, but no field, magnetic hardness or energy product is given as a value where μ₀M is under 0.2 T.", "The dipolar part is summed over the spin density of the run without spin–orbit coupling. It leaves out each atom's field on itself, taking an atom to be all the points that lie nearest to it.", "In its projected form, r²SCAN sees the spin density only along the direction that is being tested, so a tilt of the spins away from that direction has no exchange field.", "The finest k-mesh has 3,456 points. The directions' energies are summed on it by tetrahedra, which have no smearing but converge more slowly with the k-mesh. The density, the spin and orbital moments and the elements' shares have a Gaussian smearing of 0.1 eV. The PAW data and the cutoff, of 561 eV, are the defaults of the DFT code."]}, "run_times": {"this_property": ["r²SCAN single point (8 atoms, 432 k-points, spin-polarised): 29 s on 4 vCPUs (Intel Xeon).", "NumPy and SciPy, dipolar sum over the spin density: 4 s on 4 vCPUs (Intel Xeon).", "r²SCAN single point with force-theorem magnetic anisotropy, continued from the converged state (8 atoms, 432 k-points, 3,456-point k-mesh for the non-self-consistent bands, spin-polarised): 4.0 min on 4 vCPUs (Intel Xeon).", "Together these used 18 vCPU-minutes."]}}